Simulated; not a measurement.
{"formula": "GaAs", "space_group": "F-43m", "property": "point defect", "of": {"defect": "interstitial Mg"}, "method": {"name": "r²SCAN supercell at one k-point, searched from several starting structures in PBEsol, corrected for its size, and set against HSE06's band edges, with the energies of the states that are stable or nearly so from a larger supercell of 128 atoms", "program": "VASP 6.6.1, with our DFT code for the band edges and the permittivity, and pydefect 0.10.1 for the correction", "known_error": "This sort of defect wasn't checked systematically, but donors' levels deeper than 0.1 eV were 0.4 eV from measured ones on average, and anion vacancies' 0.6 eV; formation energies were 0.5 eV off for Schottky and Frenkel pairs, nearly all in halides, and a like calculation of neutral oxygen vacancies was 0.8 eV off; those tests had no larger supercell."}, "notes": ["Only its likeliest places were calculated, so a lower one may have been missed. Only the nearest neighbours are listed, so longer bonds may be left out."], "caution": "Some of these results are doubtful; see the notes after them.", "structure": {"cell": {"a": 5.666}, "sites": [["Ga", "4a", 0, 0, 0], ["As", "4c", 0.25, 0.25, 0.25]], "relaxed_in": "r²SCAN", "starting_structure": "a measured one from the Crystallography Open Database"}, "values": {"host_band_gap_eV": 1.35, "stable_charges": [2, 1, 0], "transition_levels": [{"charges": "+2/+1", "above_valence_band_eV": 1.33, "below_conduction_band_eV": 0.02, "kind": "shallow donor"}, {"charges": "+1/0", "above_valence_band_eV": 1.35, "below_conduction_band_eV": 0.01, "kind": "shallow donor"}], "formation_energy_with_fermi_level_at_valence_band_top_eV": {"+2": 0.65, "+1": 1.98, "0": 3.33}, "formation_energy_with_fermi_level_in_mid_gap_eV": 2.0, "growth_for_these_energies": {"favours_the_defect": "most", "chemical_potentials_from_elements_at_0_K_eV": {"Mg": -0.72}, "in_equilibrium_with": ["elemental Ga", "solid Mg₃As₂ from the Materials Project"]}}, "ground_state": {"method": "r²SCAN", "program": "our DFT code", "energy_above_hull_meV_per_atom": 0, "magnetic_order": "none"}, "notes_on_the_results": {"notes": ["Charges from +2 to −2 were calculated, in a supercell of 54 atoms whose images lie 12.0 Å apart. There, at one mean-value k-point, away from Γ, VASP relaxed 15 defect structures with PBEsol, and then, with r²SCAN, the best at each charge that the defect held. A relaxation stops, often at its first step in the second functional, once it is predicted to gain under 4 meV more in the first or 8 meV in the second, and that gain is counted. One that runs out of steps may have up to 50 meV left. The size correction (after Kumagai and Oba) uses a static permittivity of 13.6.", "Aligned by the mean electrostatic potential, HSE06's valence-band top lies 0.16 eV below r²SCAN's, and its conduction-band bottom 0.25 eV above r²SCAN's, whose gap is 0.94 eV with the supercell's settings. Unless it is said below, a deep level stays put while those edges move, so its depth changes by that edge's shift.", "With r²SCAN, VASP also relaxed the states that are stable or nearly so in a larger supercell, of 128 atoms whose images lie 16.0 Å apart, and corrected them likewise. That changed their energies by −0.02 eV at +2. The results include those changes, while the structures and any other state's energy are the first cell's. Counting from the valence-band top, the first cell alone gave (+2/+1) shallow, about 0.021 eV from the conduction-band bottom by a hydrogen-like model; (+1/0) shallow, under 0.01 eV from the conduction-band bottom by a hydrogen-like model.", "The level (+2/+1) is shallow: no deeper state of its electron was found by a search that began in PBEsol, and a hydrogen-like model with a calculated band mass of 0.072 free-electron masses binds it by roughly 0.021 eV. The level (+1/0) is shallow: no deeper state of its electron was found by a search that began in PBEsol, and a hydrogen-like model with a calculated band mass of 0.072 free-electron masses binds it by under 0.01 eV.", "At a charge of +2, it has 4 As at 2.54 Å and 6 Ga at 2.94 Å.", "From its element at 0 K, whatever else that would form, it costs 0.72 eV less.", "With the Fermi level at the valence-band top, the formation energy is 6.25 eV at a charge of −1 and 8.80 eV at −2. By these runs those charges are never stable, and in a larger cell the defect may not keep them.", "The functionals r²SCAN, HSE06 and DD-RSH-CAM agree that this defect can turn positive (a donor level), and that it is stable at a charge of +2, +1 and 0. A level counts here however deep it is, and needn't dope the crystal. Of the levels that can be compared, (+2/+1) differs most: r²SCAN, HSE06 and DD-RSH-CAM make it shallow by the same hydrogen-like model, and differ by under 1% of the gap. These results aren't independent: each hybrid starts from r²SCAN's structures and spins and tries no other charge, and r²SCAN takes HSE06's band edges.", "Across a series of dopants between the atoms in this crystal, r²SCAN, HSE06 and DD-RSH-CAM mostly agree on the trend of the levels that all three give as values. Among 16 dopants, 66 pairs of those levels have the same charges and lie at least 5% of the gap apart in some functional, and all three put 65 of these pairs in the same order. That leaves out any level that one of them doesn't settle, on which they may agree less. On whether a dopant can turn positive, negative, both or neither anywhere in the gap, they agree for 18 of the 18 whose stable charges all three give.", "The remaining notes are on the crystal's structure and ground state.", "At its size, the gap in r²SCAN is typically 20 to 40% too narrow, by our tests, and can be under half the real one."]}, "run_times": {"this_property": ["Our DFT code, r²SCAN single point (2 atoms, 6×6×6 k-mesh): 3 s on 4 vCPUs (AMD EPYC).", "Our DFT code, HSE06 single point with band energies (2 atoms, 7×7×7 k-mesh, bands at 1 k-point): 8 s on 16 vCPUs (AMD EPYC).", "Our DFT code, r²SCAN single point with band energies (2 atoms, 7×7×7 k-mesh, bands at 4 k-points): 4 s on 4 vCPUs (AMD EPYC).", "Our DFT code, r²SCAN DFPT Γ-point phonons, permittivity and Born charges with their ground state (2 atoms, 8×8×8 k-mesh, further k-points of its own for the field's response): 16 s on 4 vCPUs (Intel Xeon).", "pydefect, finite-size charge corrections, 16 runs: 2 to 4 s each on 4 vCPUs (Intel Xeon), summing to 41 s.", "Its runs, timed or not, include those on the perfect crystal, and any on an element, but not those behind its hull of competing phases."]}}